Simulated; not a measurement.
{"formula": "Fe2O3", "space_group": "R-3c", "property": "the elastic constants, and the bulk, shear and Young's moduli, in HSE06", "method": {"name": "small strains in HSE06, starting from the crystal as relaxed in HSE06", "program": "dft", "run_in": "HSE06", "as_run": ["The DFT code strained the relaxed crystal in HSE06. Its stresses aren't corrected for its coarse k-mesh, since we make no such correction for a magnetic insulator."], "in_general": "The crystal is relaxed in HSE06, with D3 dispersion if its ground state is in HSE06+D3 or has layers, chains or molecules, and strained slightly along each independent direction, in its magnetic order. Each cell's atoms are relaxed on a coarse k-mesh, and r²SCAN's change of stress on a fine one corrects for that, except in magnetic, correlated or nearly gapless insulators. The moduli are Hill's means at 0 K. The DFT code relaxes the crystal and each strained cell's atoms, and gives the stresses. Our own scripts combine them and fit the constants."}, "notes": ["The DFT code strained the relaxed crystal in HSE06. Its stresses aren't corrected for its coarse k-mesh, since we make no such correction for a magnetic insulator."], "values": {"bulk_modulus_in_HSE06_in_GPa": 220, "shear_modulus_in_HSE06_in_GPa": 94, "Young's_modulus_in_HSE06_in_GPa": 247}, "structure": {"cell": {"a": 5.028, "c": 13.75}, "sites": [["Fe", "12c", 0, 0, 0.1447], ["O", "18e", 0.3062, 0, 0.25]], "relaxed_in": "HSE06", "starting_structure": "a measured one from the Crystallography Open Database"}, "notes_on_the_results": {"notes": ["Elastic constants in GPa (atoms relaxed under strains of about 1%, x along a and y in the plane of a and b): C₁₁ = 371, C₁₂ = 176, C₁₃ = 142, C₃₃ = 329, C₄₄ = 88.4, C₁₄ = 16.0.", "A polycrystal, by Hill's mean: bulk modulus 220 GPa, shear modulus 94.0 GPa, Young's modulus 247 GPa, Poisson's ratio 0.31."]}, "run_times": {"this_calculation": ["HSE06 relaxation in a fixed cell for the elastic constants, 5 runs (10 atoms, 4×4×4 k-mesh, spin-polarised): from 16 s (3 steps) to 96 s (4 steps) on 16 vCPUs, summing to 4.7 min."]}}